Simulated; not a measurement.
{"formula": "Pd4SbAs", "space_group": "Cmc2_1", "property": "orbital make-up of the electronic states", "method": {"name": "r²SCAN, with Löwdin's projections of the states", "program": "our DFT code", "known_error": "In our tests on 61 crystals, our DFT code and VASP agreed within 0.05 eV on a centre and 1 point on a share nine times in ten, but another choice of orbitals often changes a share by 10 to 60% of itself, and typically moves a centre by 0.1 eV, or by 0.3 for an early metal's d and 0.7 for a metal's p."}, "notes": ["Our DFT code projects the states on free atoms' orbitals, made orthogonal by Löwdin's method, and our own script averages over energy, so counts and shares are approximate.", "A shell's centre is the mean energy of the middle 80% of its filled states, over all its element's atoms, and its marks are the means around their 10% and 90% points. Its count includes its share of the bonds, so a formally empty shell has one too.", "Energies are from the Fermi level, and states are counted down to −12 eV, or −17 for Sb 5s, Sb 5p, As 4s and As 4p. A shell may have gaps between its marks, so its centre is a mean and needn't be a level. Weight in a distant band can pull a mark far out, and the centre too.", "Densities of states are of both spins, and are converged to about 5%, except beside narrow peaks and in dips. Those at the Fermi level are averaged over about 0.1 eV, so beside a steep edge they take in its tail.", "The rest of the states lies in shells that aren't named, such as most elements' outer s, or in no orbital, as between the atoms. Most metals' empty p shells aren't projected on, so their neighbours' counts and shares take in part of that weight.", "These states are calculated without spin–orbit coupling, which would split Sb 5p."], "caution": "The crystal's structure or ground state is in some doubt; see the notes after the results.", "structure": {"cell": {"a": 3.33, "b": 17.499, "c": 6.825}, "sites": [["Pd", "4a", 0, 0.0382, 0], ["Pd", "4a", 0, 0.1781, 0.4019], ["Pd", "4a", 0, 0.3258, 0.5434], ["Pd", "4a", 0, 0.4093, 0.1827], ["Sb", "4a", 0, 0.4402, 0.8069], ["As", "4a", 0, 0.2065, 0.7756]], "relaxed_in": "r²SCAN", "starting_structure": "a calculated one from the Open Quantum Materials Database"}, "values": {"filled_shells": {"Pd 4d": {"electrons_per_atom": 9.3, "centre_eV": -3.14, "lower_mark_eV": -5.2, "upper_mark_eV": -1.5}, "Sb 5s": {"electrons_per_atom": 1.5, "centre_eV": -10.44, "lower_mark_eV": -11.9, "upper_mark_eV": -2.9}, "Sb 5p": {"electrons_per_atom": 3.2, "centre_eV": -4.65, "lower_mark_eV": -6.6, "upper_mark_eV": -0.9}, "As 4s": {"electrons_per_atom": 1.7, "centre_eV": -11.5, "lower_mark_eV": -12.7, "upper_mark_eV": -4.0}, "As 4p": {"electrons_per_atom": 3.4, "centre_eV": -4.28, "lower_mark_eV": -6.3, "upper_mark_eV": -0.8}}, "states_at_the_fermi_level_per_eV_per_atom": 0.27, "mean_states_per_eV_per_atom_in_ranges_from_the_fermi_level": {"−1.5 to 0 eV": 0.56, "−0.3 to 0 eV": 0.35, "0 to 0.3 eV": 0.24, "0 to 1.5 eV": 0.36}, "shares_at_the_fermi_level_percent": {"Pd 4d": 45, "As 4p": 19, "Sb 5p": 18, "As 4s": 4, "Sb 5s": 4, "the rest": 10}, "states_at_the_fermi_level_per_eV_per_atom_of_its_element": {"Pd 4d": 0.18, "Sb 5s": 0.057, "Sb 5p": 0.29, "As 4s": 0.06, "As 4p": 0.31}}, "ground_state": {"method": "r²SCAN", "program": "our DFT code", "energy_above_hull_meV_per_atom": 31, "magnetic_order": "none"}, "notes_on_the_results": {"notes": ["Within 1.5 eV of the Fermi level the density of states, per eV and atom and averaged over about 0.1 eV, is highest (1.15) at the lower end of that range. Within 1.5 eV of the Fermi level it is lowest (0.22) at +0.25 eV.", "The remaining notes are on the crystal's structure and ground state.", "Another structure of this formula, one from OQMD in space group Cmc2_1 too but with its atoms arranged differently, lies 30 meV per atom below the crystal."]}, "run_times": {"this_property": ["Our DFT code, r²SCAN single point with density of states (12 atoms, 605 k-points, 4,000-point k-mesh for the density of states): 4.1 min on 16 vCPUs (Intel Xeon)."]}}